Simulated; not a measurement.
{"material": "amorphous Si₅₄B₄₀Li₆ oxide", "family": "silicate glasses and oxynitrides", "design": {"base": "Si", "second": "Li", "second_percent": 6, "third": "B", "third_percent": 40, "fourth": null, "fourth_percent": 0, "nitrogen": 0}, "nominal_atomic_percent": {"B": 14.76, "Li": 2.21, "O": 63.1, "Si": 19.93}, "method": "The learned potential PET-MAD-S 1.6 cooled 6 melts of about 100 atoms (starting temperature 4100 to 4500 K) at 110 to 120 K/ps, with its pressure corrected to DFT's, to 45% of their starting temperature, and then to 300 K in a few ps. r²SCAN+rVV10 then relaxed each glass's atoms and volume at 0 K. Springs kept the hot anions from pairing. So fast a quench leaves more disorder than a real glass has, and the composition may really crystallise or unmix. VASP then calculated the cells in r²SCAN+rVV10 at one k-point, without spin. A cell counts as relaxed if no force is over 0.15 eV/Å. A learned potential proposes how the ions follow a strain or a field, and directions in which it slides are pinned. That can leave one cell's modulus a fifth too high. The moduli are Voigt's averages, an upper bound. Neighbours are counted within 1.32 times the cation's usual distance to its three nearest anions, and their means are over the cations. The mean bond length averages each kind of bond's median. The formation energy is from the elements' crystals and molecules, whose runs had their own cutoff and k-meshes, with no correction. The electrons' responses are plain r²SCAN's. The spectrum is of independent electrons on a finer mesh, with the empty bands raised by HSE06's shift. Tauc's line is fitted where α is 30,000 to 200,000 per cm, and no gap is given where it ends well below the cells' lowest transitions. The index is at 633 nm, from ε∞ in a finite field, with that spectrum's dispersion.", "check_against_measurements": {"summary": "Against measurements on dense films and bulk glasses of oxides and oxynitrides, this method's mean error, and its root-mean-square error in a change, were: density 1% low and 5% (45 cases); Young's modulus 18% low and 21% (29 cases); index 1% high and 3% (34 cases); dielectric constant κ 3% low and 37% (76 cases); Tauc gap 13% low and 23% (31 cases, and 1 with no value). Over amorphous materials of all sorts, they were 1% high and 2% for 50 bond lengths, and 1% high and 13% for 53 coordination numbers. No formation energy or thermal conductivity was compared.", "properties": {"density": {"bar": "met", "least_change_taken_as_resolved": "12%"}, "Young's modulus": {"bar": "missed, with an error in a change of 21% (23% among films), against a bar of 11% and 64% for predicting no change", "least_change_taken_as_resolved": "26%"}, "refractive index": {"bar": "missed, with an error in a change of 4.1% among films, against a bar of 3.5% and 19% for predicting no change", "least_change_taken_as_resolved": "7%"}, "dielectric constant κ": {"bar": "missed, with an error in a change of 37% (45% among films), against a bar of 15% and 90% for predicting no change", "least_change_taken_as_resolved": "57%"}, "Tauc gap": {"bar": "missed, with an error in a change of 23%, against a bar of 9% and 39% for predicting no change", "least_change_taken_as_resolved": "26%"}, "mean bond length": {"bar": "missed, with an error in a change of 2.7% among films, against a bar of 2% and 22% for predicting no change", "least_change_taken_as_resolved": "4%"}, "mean coordination number": {"bar": "missed, with an error in a change of 13% (15% among films), against a bar of 10% and 69% for predicting no change", "least_change_taken_as_resolved": "17%"}}}, "density_g_per_cm3": {"mean": 2.177, "standard_error": 0.028, "cells": 6}, "youngs_modulus_gpa": {"mean": 47.564, "standard_error": 3.428, "cells": 6}, "refractive_index": {"mean": 1.487, "standard_error": 0.009, "cells": 4}, "static_dielectric_constant": {"mean": 3.991, "standard_error": 0.072, "cells": 4}, "tauc_gap_ev": {"mean": 7.73, "standard_error": 0.263, "cells": 4}, "mean_coordination": {"mean": 3.622, "standard_error": 0.02, "cells": 6}, "mean_bond_length_angstrom": {"mean": 1.558, "standard_error": 0.002, "cells": 6}, "formation_energy_ev_per_atom": {"mean": -2.792, "standard_error": 0.007, "cells": 6}, "reuss_lower_bound_on_youngs_modulus_gpa": 39.704, "neighbours": {"B": {"O": {"number": 3.09, "median_distance_angstrom": 1.37}}, "Li": {"O": {"number": 3.846, "median_distance_angstrom": 2.015}}, "O": {"B": {"number": 0.724, "median_distance_angstrom": 1.37}, "Li": {"number": 0.132, "median_distance_angstrom": 2.015}, "Si": {"number": 1.261, "median_distance_angstrom": 1.618}}, "Si": {"O": {"number": 3.992, "median_distance_angstrom": 1.618}}}, "spectrum": {"note": "Near and below the gap it includes the defect states that so fast a quench leaves.", "photon_energy_ev": [6.7, 7.2, 7.7, 8.2, 8.7, 9.2, 9.7, 10.2, 10.7], "epsilon_2": [0.002, 0.026, 0.028, 0.095, 0.229, 0.531, 0.985, 1.384, 1.649]}, "notes_on_the_results": {"remarks": ["HSE06's highest filled and lowest empty levels at Γ, which may be a defect's, lie 5.43, 6.73, 6.67, 6.96 eV apart in the cells. It puts the six levels on each side of the gap 1.12 eV further apart, on average, than r²SCAN does.", "Tauc's line is fitted to the cells' mean r²SCAN spectrum of independent electrons, raised by that much, where α is 30,000 to 200,000 cm⁻¹. α first reaches 10,000 cm⁻¹ at 7.95 eV and 100,000 cm⁻¹ at 9.05 eV.", "The cells' own indices are 1.503, 1.475, 1.466, 1.502, and those cells' mean density is 2.181 g/cm³."]}, "run_times": ["melt and quench on the learned potential PET-MAD-S 1.6 (with VASP's single points, to correct its pressure), 6 runs (98 to 103 atoms): 3,128 to 3,528 s each on 4 vCPUs (Intel Xeon).", "r²SCAN+rVV10 relaxation in VASP, 6 runs (98 to 103 atoms): 296 to 1,274 s each on 16 vCPUs (AMD EPYC).", "r²SCAN response to a field in VASP, 4 runs (98 to 103 atoms): 672 to 1,428 s each on 16 vCPUs (AMD EPYC, Intel Xeon).", "r²SCAN+rVV10 force constants in VASP, 4 runs (98 to 103 atoms): 378 to 733 s each on 16 vCPUs (AMD EPYC, Intel Xeon).", "r²SCAN+rVV10 elastic constants in VASP, 6 runs (98 to 103 atoms): 547 to 919 s each on 16 vCPUs (AMD EPYC, Intel Xeon).", "HSE06 levels in VASP, 4 runs (98 to 103 atoms): 115 to 235 s each on 16 vCPUs (AMD EPYC, Intel Xeon).", "r²SCAN optical spectrum in VASP, 4 runs (98 to 103 atoms): 503 to 720 s each on 16 vCPUs (AMD EPYC, Intel Xeon).", "r²SCAN response to a field in VASP (again, by damped steps, as the Born charges had missed their sum rule), 3 runs (98 to 103 atoms): 1,131 to 2,804 s each on 16 vCPUs (AMD EPYC)."]}